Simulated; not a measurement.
{"material": "La3B2N4", "space_group": "Immm (71)", "method": "Plane-wave PAW DFT in our DFT code, on a perfect, fully ordered crystal, which may really be disordered, or stable only at another pressure or temperature. The main method, r²SCAN, relaxed it at 0 K within its space group, and searched its primitive cell for a lower electronic or magnetic state. Its Fermi surface is in r²SCAN, PBEsol, LAK (the meta-GGA of Lebeda, Aschebrock and Kümmel), HSE06 and r²SCAN with spin–orbit coupling, all from that structure and any moments, with no further search. Spin–orbit coupling is left out unless it's named. The interpolated bands were cut into sheets at a row of energies, for a thermal mean at 295 K, and Chambers's formula was summed over the electrons' semiclassical orbits on them, without magnetic breakdown. Except in any section on phonons, the scattering isn't calculated. Every state is assumed to have either the same mean free path λ or the same relaxation time, whose size then cancels from the weak-field Hall coefficient.", "definitions": "The Hall tensor R is that of E = (R B) × J, and is negative for electrons. Its mean is a third of its trace. The Hall density is 1/|eR|, from that mean, and counts the carriers only for a single round pocket. ρλ is the resistivity times an equal path, and its mean is that of the mean conductivity. The Hall mobility is the size of the mean R over the mean resistivity, so in an anisotropic metal it mixes directions. It's left out where the anisotropy is extreme, or puts it above the mobility for every choice of axes. The ballistic conductance is per area of the named plane. x lies along a, y in the plane of a and b, and z at right angles to both.", "tests": "Our tests, as shares of a Hall tensor's largest component (or of 0.5e-10 m³/C, if that is more), for assumed scattering: in the main method, finer meshes and sheets moved about 4,000 metals' tensors at 0 K by a median 0.3%, about one in 100 by over 10%, and the worst by 56%. Our own sum over the triangles stands in for the orbits where the usual sheets failed, where ρλ differs over tenfold between directions, or where the tensors at 0 and 295 K lie very far apart. In PBEsol, VASP with BoltzTraP2 repeated 131 cells of up to 8 atoms within a median 2.5% for equal paths and 5% for equal times, though a tenth were over about 20% off, and the worst 73%. The finer settings moved the mean transverse magnetoresistance at 100 T nm by a median 0.3% of itself and up to 20%, where it's over 0.001%. HSE06's k-mesh is twice as coarse as the others', and neither it nor the phonons' meshes were tested.", "lab_check": "Our Hall coefficients missed their lab check, which was fixed beforehand for equal paths. In 15 nonmagnetic compounds at room temperature, two of them silicides and none an aluminide, the main method's differed from the measured ones by a median 59%, with one sign wrong, and 5 of 14 elements' signs were wrong too. For equal times the compounds' differed by 57%, with no sign wrong. With the phonons' own scattering they differed by 39%, with no sign wrong, in the 14 that gave a value. Most of the measurements are of films or were read off figures, and three doubtful ones were left out. Other studies of three of our worst misses, which we looked for only afterwards, differ from those used by up to tenfold and lie nearer to ours, so these figures may overstate our errors up to twofold.", "doubts": ["Some of these results are doubtful; see the notes after them."], "with_the_phonons'_scattering": "Its phonons weren't calculated, so its stability is unchecked too.", "Hall_coefficient_at_295_K_for_assumed_scattering_1e-10_m3_C": {"r²SCAN": {"equal_mean_free_paths": {"field along a": -22.4, "field along b": 7.58, "field along c": 3.98, "mean": -3.61}, "equal_relaxation_times": {"field along a": -16.7, "field along b": 7.5, "field along c": -2.23, "mean": -3.8}}, "PBEsol": {"equal_mean_free_paths": {"field along a": -17.0, "field along b": 8.04, "field along c": 3.91, "mean": -1.67}, "equal_relaxation_times": {"field along a": -14.4, "field along b": 7.18, "field along c": -3.5, "mean": -3.58}}, "LAK": {"equal_mean_free_paths": {"field along a": -24.0, "field along b": 7.47, "field along c": 4.07, "mean": -4.15}, "equal_relaxation_times": {"field along a": -17.1, "field along b": 7.96, "field along c": -1.85, "mean": -3.66}}, "HSE06": {"equal_mean_free_paths": {"field along a": -24.4, "field along b": 7.32, "field along c": 3.72, "mean": -4.46}, "equal_relaxation_times": {"field along a": -16.5, "field along b": 8.1, "field along c": -1.77, "mean": -3.41}}, "r²SCAN with spin–orbit coupling": {"equal_mean_free_paths": {"field along a": -22.4, "field along b": 7.59, "field along c": 3.99, "mean": -3.6}, "equal_relaxation_times": {"field along a": -16.6, "field along b": 7.51, "field along c": -2.22, "mean": -3.79}}}, "its_mean_for_equal_paths": {"sign": "All 5 methods with a value have it negative, though they share that assumption.", "range_across_methods_1e-10_m3_C": 2.79, "as_percent_of_their_mean_size": 80.0}, "from_that_mean": {"r²SCAN": {"sign": "as of electrons", "Hall_density_1e22_per_cm3": 1.73, "Hall_density_per_atom": 0.246, "Hall_mobility_for_each_nm_of_path_cm2_V_s": 0.807}, "LAK": {"sign": "as of electrons", "Hall_density_1e22_per_cm3": 1.5, "Hall_density_per_atom": 0.214, "Hall_mobility_for_each_nm_of_path_cm2_V_s": 0.91}, "HSE06": {"sign": "as of electrons", "Hall_density_1e22_per_cm3": 1.4, "Hall_density_per_atom": 0.199, "Hall_mobility_for_each_nm_of_path_cm2_V_s": 0.976}, "r²SCAN with spin–orbit coupling": {"sign": "as of electrons", "Hall_density_1e22_per_cm3": 1.74, "Hall_density_per_atom": 0.247, "Hall_mobility_for_each_nm_of_path_cm2_V_s": 0.803}}, "by_band_in_r²SCAN_for_equal_paths": {"about": "The bands near the Fermi level, upwards in energy, but for those with next to no part. Two that a screw axis sticks together on a face of the zone count as one.", "bands": [{"percent_of_the_conductivity": 100.0, "part_of_the_mean_Hall_coefficient_1e-10_m3_C": -3.61}]}, "magnetoresistance": {"about": "The rise of the resistivity in a field, in % and to no finer than 0.001, for equal paths. It depends only on the field times the path. A mean is over fields and currents along x, y and z. These values have no lab check.", "transverse_mean": {"r²SCAN": {"100 T nm": 0.36, "1000 T nm": 15.0}, "PBEsol": {"100 T nm": 0.41, "1000 T nm": 15.0}, "LAK": {"100 T nm": 0.35, "1000 T nm": 16.0}, "HSE06": {"100 T nm": 0.4, "1000 T nm": 16.0}, "r²SCAN with spin–orbit coupling": {"100 T nm": 0.36, "1000 T nm": 15.0}}, "longitudinal_mean": {"r²SCAN": {"100 T nm": 0.09, "1000 T nm": 5.1}, "PBEsol": {"100 T nm": 0.081, "1000 T nm": 4.5}, "LAK": {"100 T nm": 0.089, "1000 T nm": 5.2}, "HSE06": {"100 T nm": 0.099, "1000 T nm": 5.4}, "r²SCAN with spin–orbit coupling": {"100 T nm": 0.089, "1000 T nm": 5.1}}, "in_r²SCAN_at_100_T_nm": {"field along x": {"current along x": 0.023, "current along y": 0.081, "current along z": 0.21}, "field along y": {"current along x": 0.17, "current along y": 0.08, "current along z": 0.3}, "field along z": {"current along x": 0.26, "current along y": 1.2, "current along z": 0.17}}}, "Fermi_surface": {"r²SCAN": {"rho_lambda_1e-16_ohm_m2": {"along a": 32.8, "along b": 42.8, "along c": 76.3, "mean": 44.8}, "mean_speed_1e5_m_s": 5.52, "ballistic_conductance_1e15_S_m2": {"(001)": 0.127, "(100)": 0.211, "(010)": 0.177, "(110)": 0.195, "(101)": 0.203, "(011)": 0.165, "(111)": 0.19}}, "PBEsol": {"rho_lambda_1e-16_ohm_m2": {"along a": 35.2, "along b": 34.4, "along c": 69.4, "mean": 41.7}, "mean_speed_1e5_m_s": 5.12, "ballistic_conductance_1e15_S_m2": {"(001)": 0.137, "(100)": 0.207, "(010)": 0.206, "(110)": 0.2, "(101)": 0.2, "(011)": 0.191, "(111)": 0.195}}, "LAK": {"rho_lambda_1e-16_ohm_m2": {"along a": 32.4, "along b": 45.0, "along c": 78.7, "mean": 45.6}, "mean_speed_1e5_m_s": 5.56, "ballistic_conductance_1e15_S_m2": {"(001)": 0.124, "(100)": 0.211, "(010)": 0.17, "(110)": 0.194, "(101)": 0.204, "(011)": 0.16, "(111)": 0.189}}, "HSE06": {"rho_lambda_1e-16_ohm_m2": {"along a": 32.0, "along b": 45.0, "along c": 82.1, "mean": 45.7}, "mean_speed_1e5_m_s": 6.76, "ballistic_conductance_1e15_S_m2": {"(001)": 0.122, "(100)": 0.214, "(010)": 0.171, "(110)": 0.195, "(101)": 0.205, "(011)": 0.159, "(111)": 0.189}}, "r²SCAN with spin–orbit coupling": {"rho_lambda_1e-16_ohm_m2": {"along a": 32.8, "along b": 42.7, "along c": 76.3, "mean": 44.8}, "mean_speed_1e5_m_s": 5.53, "ballistic_conductance_1e15_S_m2": {"(001)": 0.127, "(100)": 0.211, "(010)": 0.177, "(110)": 0.195, "(101)": 0.203, "(011)": 0.165, "(111)": 0.19}}}, "at_0_K": {"Hall_coefficient_1e-10_m3_C": {"r²SCAN": {"equal_mean_free_paths": {"field along a": -22.4, "field along b": 7.69, "field along c": 4.06, "mean": -3.55}, "equal_relaxation_times": {"field along a": -16.7, "field along b": 7.46, "field along c": -2.23, "mean": -3.83}}, "PBEsol": {"equal_mean_free_paths": {"field along a": -17.0, "field along b": 8.11, "field along c": 4.02, "mean": -1.63}, "equal_relaxation_times": {"field along a": -14.4, "field along b": 7.12, "field along c": -3.45, "mean": -3.59}}, "LAK": {"equal_mean_free_paths": {"field along a": -24.0, "field along b": 7.6, "field along c": 4.15, "mean": -4.07}, "equal_relaxation_times": {"field along a": -17.1, "field along b": 7.92, "field along c": -1.85, "mean": -3.68}}, "HSE06": {"equal_mean_free_paths": {"field along a": -24.4, "field along b": 7.44, "field along c": 3.81, "mean": -4.39}, "equal_relaxation_times": {"field along a": -16.6, "field along b": 8.07, "field along c": -1.76, "mean": -3.43}}, "r²SCAN with spin–orbit coupling": {"equal_mean_free_paths": {"field along a": -22.4, "field along b": 7.7, "field along c": 4.07, "mean": -3.53}, "equal_relaxation_times": {"field along a": -16.7, "field along b": 7.47, "field along c": -2.23, "mean": -3.81}}}, "largest_change_of_a_component_with_finer_meshes_and_sheets_in_r²SCAN": {"equal_mean_free_paths": {"1e-10_m3_C": 0.018, "percent_of_the_largest_component": 0.1}, "equal_relaxation_times": {"1e-10_m3_C": 0.02, "percent_of_the_largest_component": 0.1}}}, "copper_calculated_likewise": {"Hall_coefficient_at_295_K_1e-10_m3_C": {"with_the_phonons'_scattering": {"r²SCAN": -0.399, "PBEsol": -0.389, "RPBE": -0.477}, "equal_mean_free_paths": {"r²SCAN": -0.357, "PBEsol": -0.358, "LAK": -0.35, "HSE06": -0.375}, "equal_relaxation_times": {"r²SCAN": -0.452, "PBEsol": -0.453, "LAK": -0.444, "HSE06": -0.472}}, "transverse_magnetoresistance_at_100_T_nm_percent": {"r²SCAN": 0.027, "PBEsol": 0.027, "LAK": 0.027, "HSE06": 0.028}}, "structure_in_r²SCAN": {"conventional_cell": {"lengths_A": [3.6325, 6.4212, 11.0003], "angles_deg": [90.0, 90.0, 90.0]}, "primitive_vectors_A": [[-1.8162, 3.2106, 5.5001], [1.8162, -3.2106, 5.5001], [1.8162, 3.2106, -5.5001]], "fractional_sites": [["La", 0.0, 0.0, 0.0], ["La", 0.2992, 0.7992, 0.5], ["La", 0.7008, 0.2008, 0.5], ["B", 0.6419, 0.5, 0.1419], ["B", 0.3581, 0.5, 0.8581], ["N", 0.637, 0.3829, 0.2542], ["N", 0.1287, 0.3829, 0.7458], ["N", 0.8713, 0.6171, 0.2542], ["N", 0.363, 0.6171, 0.7458]]}, "notes_on_the_results": {"doubts": ["For a field along at least one axis, the Hall coefficient's sign depends on the scattering.", "In r²SCAN its ρλ differs 2.3-fold between directions, so a polycrystal's Hall coefficient can lie far from this mean."]}, "run_times": ["relaxation of the crystal in our DFT code, with no result as it ran out of memory: 1,505 s on 32 vCPUs (Intel Xeon).", "r²SCAN relaxation of the crystal, with a search for lower electronic states, in our DFT code (9 atoms): 1,163 s on 60 vCPUs (Intel Xeon).", "r²SCAN Fermi sheets at 295 K, with their orbits in a magnetic field, in our DFT code (9 atoms): 188 s on 16 vCPUs (Intel Xeon).", "r²SCAN Fermi sheets at 0 K, with their orbits in a magnetic field, in our DFT code, 2 runs (9 atoms): 59 to 187 s each on 16 vCPUs (AMD EPYC).", "PBEsol Fermi sheets at 295 K, with their orbits in a magnetic field, in our DFT code (9 atoms): 57 s on 16 vCPUs (Intel Xeon).", "PBEsol Fermi sheets at 0 K, with their orbits in a magnetic field, in our DFT code (9 atoms): 93 s on 16 vCPUs (Intel Xeon).", "LAK Fermi sheets at 295 K, with their orbits in a magnetic field, in our DFT code (9 atoms): 72 s on 16 vCPUs (Intel Xeon).", "LAK Fermi sheets at 0 K, with their orbits in a magnetic field, in our DFT code (9 atoms): 71 s on 16 vCPUs (Intel Xeon).", "HSE06 Fermi sheets at 295 K, with their orbits in a magnetic field, in our DFT code (9 atoms): 230 s on 16 vCPUs (AMD EPYC).", "HSE06 Fermi sheets at 0 K, with their orbits in a magnetic field, in our DFT code (9 atoms): 907 s on 16 vCPUs (Intel Xeon).", "r²SCAN with spin–orbit coupling Fermi sheets at 295 K, with their orbits in a magnetic field, in our DFT code (9 atoms): 520 s on 16 vCPUs (Intel Xeon).", "r²SCAN with spin–orbit coupling Fermi sheets at 0 K, with their orbits in a magnetic field, in our DFT code (9 atoms): 156 s on 16 vCPUs (AMD EPYC)."]}